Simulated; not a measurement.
{"fragment": "CHCHCHCCHO", "formula": "C5H4O", "face": "Cu(111)", "about": "Part of a network of reactions for the thermal atomic layer deposition of Cu on itself. The slab was cut from the crystal at rev-vdW-DF2's lattice (a = 3.608 Å), and is 6.2 Å thick, with its lowest 50% of atoms held. In rev-vdW-DF2's tests of this slab with Cl, CO and an adatom, a finer k-mesh than the energies' moved an energy of adsorption by up to 0.02 eV (1.4%), a wider cell (where the site was the same) by 0.03 eV (2.2%), and more held layers by 0.04 eV (3.0%), where the percentages are of those energies' mean size.", "method": "Plane-wave PAW DFT. rev-vdW-DF2 made the structures and vibrations, from starts that learned potentials proposed, and r²SCAN+rVV10, optB88-vdW and RPBE are single points on those structures. optB88-vdW is close kin to rev-vdW-DF2, so their agreement shows little, and RPBE has no dispersion, so it binds large fragments too weakly. A star marks what is adsorbed. Each fragment is alone in its cell on a clean face, where a film that grows is crowded and rough. Energies are electronic, with no zero-point energy unless they say so. The slab is Cu64, with its lowest 32 atoms held, in a cell of 0.90 nm² by 22.5 Å, with a dipole correction. Its k-mesh is 2×2 shifted for structures and 4×4 shifted for energies, which are extrapolated from a Gaussian smearing of 0.2 eV. Each energy had a search for lower electronic states. rev-vdW-DF2's also tested for a magnet, and the other methods have spin only where it found one. Free molecules and solids were relaxed in rev-vdW-DF2 too, in cells and meshes of their own, and each method has one cutoff for them and the slab. Atoms count as bonded within 1.22 times the sum of their covalent radii plus 0.1 Å, and hollows of different stacking aren't told apart. Wavenumbers are with the slab held still, so by the reduced mass the stretch of a bond to one of its atoms is too low, by up to about half where that atom is much the lighter.", "search": "The learned potential PET-MAD relaxed 112 starts, which were made by docking it at random sites. It then tried 96 changes to the lowest. Another learned potential relaxed 144 more starts. DFT relaxed 5 of the proposed structures.", "known_errors": ["Against 9 binding energies of H, O and small molecules on Ru, Rh and Ir, derived from measurements, the mean absolute error was 0.33 eV (29% of the mean size) in rev-vdW-DF2, 0.49 (43%) in r²SCAN+rVV10, 0.33 (29%) in optB88-vdW and 0.29 (25%) in RPBE. In rev-vdW-DF2, all of them were too strong. RPBE's error is mostly that of NH₃ and two alkanes, which it binds too weakly or not at all. In rev-vdW-DF2, 7 differences between them of over 0.2 eV (0.61 on average) were 25% off, and 100% had the right sign. So rev-vdW-DF2 missed our pass mark (0.2 eV and 25%, with differences under 50% off and 85% right in sign). Trends between faces are barely tested. No measured case had a halogen, a precursor or a large ligand, or was on Mo or a compound.", "A random 75 early fragments were searched again, about three times as hard and from another seed. In rev-vdW-DF2 that found a state over 0.1 eV lower (3% of a mean formation energy) in 6 of them, by at most 0.8 eV. The larger ones among them had had about 50 to 65 starts on PET-MAD, where later ones have 112."], "first_starts_that_became_something_else_on_PET-MAD": {"cyclo[CCHCHCHOCH]*": 4, "cyclo[C(CHO)CHCHCH]*": 4, "cyclo[CCH(O)CHCHCH]*": 1, "[O][CH][C]1[CH]2[CH][CH]12*": 1}, "formation_energy_eV": {"reaction": "5 CH4(g) + H2O(g) → CHCHCHCCHO* + 9 H2(g)", "rev-vdW-DF2": 7.37, "r²SCAN+rVV10": 7.79, "optB88-vdW": 7.25, "RPBE": 9.21, "range": "1.96 eV, 25% of their mean size (0.54 eV without RPBE)", "signs": "agree"}, "in_rev-vdW-DF2": {"bonded": "C to 3 Cu; C to 2 Cu; O to 1 Cu", "bonds_to_the_slab_Å": {"C1–Cu(s)": [2.05, 2.06, 2.16], "C7–Cu(s)": [2.05, 2.21], "O10–Cu(s)": [2.01]}, "own_bonds_Å": {"C1–C3": 1.4, "C3–C5": 1.4, "C5–C7": 1.41, "C7–C8": 1.44, "C8–O10": 1.26}, "bader_charge_e": -0.99, "bader_charges_e": {"C1": -0.42, "C3": 0.0, "C5": -0.02, "C7": -0.3, "C8": 0.81, "O10": -1.12}, "work_function_eV": {"clean": 5.02, "with_it": 4.38}, "d_band_centre_of_the_bonded_atoms_when_clean_eV": -2.44, "largest_move_of_a_slab_atom_Å": 0.16, "wavenumbers_cm-1": "78 91 111 185 203 252 271 287 363 383 420 583 626 727 828 912 939 1039 1129 1219 1267 1278 1359 1403 1455 1495 2697 2875 2978 3015", "poses_and_their_eV_above_it_on_the_structures_mesh": [["C to 3 Cu; C to 2 Cu; O to 1 Cu", 0.0], ["C to 3 Cu; C to 1 Cu; O to 1 Cu", 0.06], ["C to 3 Cu; C to 1 Cu; C to 2 Cu; O to 1 Cu", 0.08]], "structure_Å": "C1 0.00 0.00 1.51; H2 -1.05 0.26 1.82; C3 0.77 0.03 2.68; H4 0.24 0.27 3.62; C5 2.14 -0.21 2.83; H6 2.48 -0.19 3.88; C7 3.14 -0.50 1.88; C8 4.38 -0.82 2.52; H9 4.45 -0.64 3.62; O10 5.42 -1.30 1.98; Cu(s) 1.21 0.76 0.03; Cu(s) 0.03 -1.49 0.10; Cu(s) -1.31 0.78 -0.01; Cu(s) 2.62 -1.48 0.15; Cu(s) 3.77 0.71 0.14; Cu(s) 5.22 -1.53 0.00"}, "run_times": ["a search for a fragment's poses with the learned potential PET-MAD (74 atoms): 683 s on 16 vCPUs (Intel Xeon).", "relaxations with a learned potential, and not DFT (74 atoms): 42 s on one shared H100.", "rev-vdW-DF2 relaxation of a slab, 6 runs (64 to 74 atoms): 33 to 351 s each on 16 vCPUs (AMD EPYC, Intel Xeon).", "rev-vdW-DF2 single point on a slab, with a search for lower electronic states, 4 runs (64 to 74 atoms): 61 to 993 s each on 16 vCPUs (AMD EPYC, Intel Xeon).", "r²SCAN+rVV10 single point on a slab, with a search for lower electronic states, 2 runs (64 to 74 atoms): 156 to 325 s each on 16 vCPUs (AMD EPYC).", "optB88-vdW single point on a slab, with a search for lower electronic states, 2 runs (64 to 74 atoms): 51 to 202 s each on 16 vCPUs (AMD EPYC, Intel Xeon).", "RPBE single point on a slab, with a search for lower electronic states, 2 runs (64 to 74 atoms): 42 to 51 s each on 16 vCPUs (AMD EPYC).", "rev-vdW-DF2 force constants of an adsorbate by finite differences in the DFT code, 2 runs (74 atoms): 635 to 1,380 s each on 16 vCPUs (Intel Xeon)."]}